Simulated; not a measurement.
{"formula": "RbTi2(PO4)3", "space_group": "R-3c", "property": "band gap under pressure", "method": {"name": "r²SCAN, from cells of slightly less and more volume with the shape and atoms relaxed, at 0 K", "program": "dft", "known_error": "In our tests of r²SCAN on nine mostly stiff crystals without moments, the gap's dE/d ln V was on average 1.0 eV from the measured one and its dE/dP 7 meV per GPa, though a soft crystal's error per GPa can be many times that."}, "notes": ["The remaining notes are on the crystal's structure and ground state.", "In a wide-gap oxide of Ti, V, Nb, Ta, Mo or W, the gap in r²SCAN is typically 0 to 15% below the measured edge of absorption, by our tests."], "structure": {"cell": {"a": 8.335, "c": 23.659}, "sites": [["Rb", "6b", 0, 0, 0], ["Ti", "12c", 0, 0, 0.1511], ["P", "18e", 0.2794, 0, 0.25], ["O", "36f", 0.0314, 0.2011, 0.898], ["O", "36f", 0.0657, 0.2121, 0.1995]], "relaxed_in": "r²SCAN", "starting_structure": "a measured one from the Crystallography Open Database"}, "values": {"gap_slope_with_pressure_meV_per_GPa": 49.1, "gap_slope_with_log_volume_eV": -6.07, "least_direct_gap_slope_with_log_volume_eV": -5.92, "hydrostatic_bulk_modulus_GPa": 124}, "measured": ["Measured: bulk modulus 104 GPa (R-3c, single crystal, high-pressure single-crystal XRD)."], "ground_state": {"method": "r²SCAN", "program": "dft", "energy_above_hull_meV_per_atom": 0, "band_gap_eV": 3.18, "magnetic_order": "none"}, "notes_on_the_results": {"notes": ["With 2% less and more volume (steps of 0.02 in ln V), and the shape and atoms relaxed, the pressure changes by +2.53 and −2.41 GPa, which is a bulk modulus of 124 GPa. Each 1% of volume changes a by 0.45% and c by 0.11%.", "The r²SCAN gap changes by +123 meV when squeezed and by −120 meV when stretched, so dE/d ln V is −6.07 eV and dE/dP is 49.1 meV per GPa.", "The least direct gap changes by +119 meV when squeezed and by −117 meV when stretched, so its dE/d ln V is −5.92 eV and its dE/dP is 47.9 meV per GPa."]}, "run_times": {"this_property": ["r²SCAN relaxation in a fixed cell, 7 runs (36 atoms, 108 k-points): from 17 s (3 steps) to 31 s (7 steps) on 16 vCPUs (AMD EPYC), summing to 2.7 min.", "r²SCAN single point with band energies, 3 runs (36 atoms, 25 k-points, bands at 27 k-points): 11 to 15 s each on 16 vCPUs (AMD EPYC), summing to 37 s.", "Together these used 53 vCPU-minutes."]}}